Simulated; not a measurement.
{"formula": "Ag2Ga6Al", "space_group": "R3", "property": "Bader charges", "method": {"name": "r²SCAN, with Bader's analysis of the density", "program": "our DFT code", "known_error": "In our tests on over 100 crystals, our DFT code's and VASP's mean charges of an element differed by 0.01 e in the median, and by about 0.3 e at most, in perchlorates, where our DFT code's match a calculation with all the electrons."}, "notes": ["Sites are numbered by element in the order of the structure's list, and are given only where an element's atoms differ by 0.05 e or more.", "A Bader charge is not an oxidation state: in a salt it's usually smaller, and in an alloy it also counts how the atoms share the space.", "Our own script averages the atoms' charges, and gives any maximum of the density on a bond between two like atoms of a non-metal or metalloid to those atoms.", "Electrons between the atoms, as in an electride, count as an atom's unless the density has a maximum there."], "values": {"mean_charges_e": {"Ag": -0.48, "Ga": 0.01, "Al": 0.88}, "charges_of_unlike_sites_e": {"Ag1": -0.62, "Ag2": -0.34}, "mean_basin_volumes_Å3": {"Ag": 20.2, "Ga": 18.1, "Al": 13.2}}, "structure": {"cell": {"a": 7.01, "c": 11.423}, "sites": [["Ag", "3a", 0, 0, 0], ["Ag", "3a", 0, 0, 0.2443], ["Ga", "9b", 0.0209, 0.2696, 0.5936], ["Ga", "9b", 0.0796, 0.6903, 0.0849], ["Al", "3a", 0, 0, 0.7713]], "relaxed_in": "r²SCAN", "starting_structure": "a calculated one from the Alexandria database"}, "ground_state": {"method": "r²SCAN", "program": "our DFT code", "energy_above_hull_meV_per_atom": 119, "magnetic_order": "none"}, "run_times": {"this_property": ["Our DFT code, r²SCAN single point with Bader charges (9 atoms, 640 k-points): 15 s on 16 vCPUs (Intel Xeon)."]}}